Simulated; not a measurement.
{"layers_of": "iPr-amd", "formula": "C8H17N2", "series": "Only the coverage changes.", "abbreviations": {"iPr-amd": "N,N'-diisopropylacetamidinate, C8H17N2"}, "face": "θ-CuAl₂(101)", "about": "Part of a network of reactions for the thermal atomic layer deposition of CuAl2 on itself. The slab was cut from the crystal at rev-vdW-DF2's lattice (a = 6.044, c = 4.870 Å), and is 6.3 Å thick, with its lowest 42% of atoms held and Al and Cu outermost. In rev-vdW-DF2 its surface energy is 20% above that of the lowest face that was tried, (001), at chemical potentials midway between those of the film's equilibria with its two neighbouring solids. In rev-vdW-DF2's tests of this slab with Cl, CO and an adatom, a finer k-mesh than the energies' moved an energy of adsorption by up to 0.03 eV (2.5%), a wider cell (where the site was the same) by 0.01 eV (1.1%), and more held layers by 0.11 eV (10.4%), where the percentages are of those energies' mean size. By rev-vdW-DF2's static energies this ending would take up more Al even at the film's Al-poor limit, so a lone fragment here binds to a face that would probably be partly covered. The film is taken to be this form of the crystal, though it may grow in another, or be amorphous.", "method": "Plane-wave PAW DFT in our DFT code. rev-vdW-DF2 made the structures and vibrations, from starts that learned potentials proposed, and r²SCAN+rVV10, optB88-vdW and RPBE are single points on those structures. optB88-vdW is close kin to rev-vdW-DF2, so their agreement shows little. RPBE has no dispersion, so it binds large fragments too weakly, to the slab and to each other. A star marks what is adsorbed. Energies are electronic, with no zero-point energy unless they say so. PET-MAD ran with D3 dispersion. The slab is Al64Cu32, with its lowest 40 atoms held, in a cell of 1.88 nm² by 27.5 Å, with a dipole correction. Its k-mesh is 2×2 shifted for structures and 2×2 shifted for energies, which are extrapolated from a Gaussian smearing of 0.2 eV. Each energy had a search for lower electronic states. rev-vdW-DF2's also tested for a magnet, and the other methods have spin only where it found one. Each layer is the lowest that was found with every copy whole and touching the slab, and with no atom of the slab over about 1.8 Å from its site. It has to repeat with the cell, so an order that doesn't fit is missed. Copies may not come within bonding distance, of about 1.25 single bonds, except by metal, Si or B atoms, or as bare P. Nothing here tests a layer against breaking up, or against a compound of the film. The cell holds only a few copies, and some counts can't pack evenly in it. So where the binding jumps, and by how much, depends on the cell as well as on the ligand. ", "known_errors": ["Against 9 binding energies of H, O and small molecules on Ru, Rh and Ir, derived from measurements, the mean absolute error was 0.33 eV (29% of the mean size) in rev-vdW-DF2, 0.49 (43%) in r²SCAN+rVV10, 0.33 (29%) in optB88-vdW and 0.29 (25%) in RPBE. In rev-vdW-DF2, all of them were too strong. RPBE's error is mostly that of NH₃ and two alkanes, which it binds too weakly or not at all. In rev-vdW-DF2, 7 differences between them of over 0.2 eV (0.61 on average) were 25% off, and 100% had the right sign. So rev-vdW-DF2 missed our pass mark (0.2 eV and 25%, with differences under 50% off and 85% right in sign). Trends between faces are barely tested. No measured case had a halogen, a precursor or a large ligand, or was on Mo or a compound.", "Against the 7 densest layers seen in vacuum on Ru and Rh, the mean absolute error was 0.10 of a layer (17% of the mean size) in rev-vdW-DF2, 0.14 (23%) in r²SCAN+rVV10, 0.10 (17%) in optB88-vdW and 0.08 (14%) in RPBE. Ours end where one more molecule binds by under 30 kT, partly at assumed temperatures, and Cl's and Br's were 56% and 31% too dense in rev-vdW-DF2, though slow sticking may limit the measured ones. Against 2 measured falls of binding with coverage on Ru, the mean absolute error was 0.18 eV (41% of the mean size) in rev-vdW-DF2, 0.15 (34%) in r²SCAN+rVV10, 0.18 (40%) in optB88-vdW and 0.07 (16%) in RPBE. So rev-vdW-DF2 met our pass mark (20% in the layers, and 0.2 eV and 50% in the falls). No measured case was of a large ligand, or on Mo or a compound.", "For 42 random fragments and faces, a search twice as long from another seed differed by 0.010 eV a copy on average over 216 counts (4% of their mean change with coverage), and 0.24 at worst, where no atom of the slab had moved by over 0.8 Å. Where one had, it was 0.037 eV a copy on average over 69 counts (11% of their mean change with coverage), and 0.23 at worst.", "In 54 random cases with no spin in the narrower cells, VASP's r²SCAN+rVV10 gave the changes in a copy's mean energy with coverage within 0.011 eV of this program's on average (2.4% of their mean size), and 0.05 eV at worst."], "search": "At each count the learned potential PET-MAD began 48 to 96 relaxations, of ordered and random arrangements and of changes to the lowest. Another learned potential also ranked the lowest, with short anneals. DFT relaxed up to 5 of each count, and a lower one may exist.", "reaction": "8 CH4(g) + 2 NH3(g) → iPr-amd* + 10.5 H2(g)", "how_to_read": "A further copy's energy is the mean for those added since the row before. Structures have z from the clean slab's highest atom, and leave out H. Distances between copies leave out H.", "clean_face_in_rev-vdW-DF2": {"sides_Å": [[14.37, 0.0], [-5.98, 13.06]], "repeats_of_its_smallest_cell": 8, "work_function_eV": 4.58, "highest_atoms_Å": "Cu 2.75 9.89 -2.20; Cu 7.83 6.63 -2.20; Cu -1.90 8.26 -2.20; Cu 3.19 4.99 -2.20; Cu 8.27 1.73 -2.20; Cu -1.45 3.36 -2.20; Cu 3.63 0.10 -2.20; Cu 7.39 11.52 -2.20; Al 0.19 9.69 -1.84; Al 5.28 6.42 -1.84; Al 9.92 8.06 -1.84; Al 0.64 4.79 -1.84; Al 5.72 1.52 -1.84; Al 10.36 3.16 -1.84; Al -4.89 12.96 -1.84; Al 4.83 11.32 -1.84; Al 4.44 8.74 -0.70; Al 9.52 5.48 -0.70; Al -0.21 7.11 -0.70; Al 4.88 3.85 -0.70; Al 9.97 0.58 -0.70; Al 0.24 2.21 -0.70; Al -0.65 12.01 -0.70; Al 9.07 10.38 -0.70; Cu 1.90 8.51 -0.32; Cu 6.99 5.24 -0.32; Cu -2.74 6.88 -0.32; Cu 2.35 3.61 -0.32; Cu 7.43 0.34 -0.32; Cu 12.07 1.98 -0.32; Cu -3.19 11.78 -0.32; Cu 6.54 10.14 -0.32; Al 6.97 7.75 0.00; Al 12.05 4.49 0.00; Al 2.32 6.12 0.00; Al 7.41 2.85 0.00; Al 6.52 12.65 0.00; Al 2.78 1.22 0.00; Al 1.88 11.02 0.00; Al -2.76 9.39 0.00"}, "layers": [{"copies": 1, "per_nm²": 0.5, "each_further_copy_eV": {"rev-vdW-DF2": 5.11, "r²SCAN+rVV10": 5.87, "optB88-vdW": 4.89, "RPBE": 8.28, "range": "3.39 eV, 56% of their mean size (0.98 eV without RPBE)", "signs": "agree"}, "in_rev-vdW-DF2": {"copies_by_their_bonds": {"C to 1 Al; N to 1 Al; N to 1 Al and 1 Cu": 1}, "bonds_to_the_slab_Å": {"C–Al": "2.44", "N–Al": "1.98 to 2.04", "N–Cu": "2.24"}, "mean_bader_charge_e": -0.95, "work_function_eV": 3.85, "largest_move_of_a_slab_atom_Å": 0.39, "structure_Å": "C 2.99 4.64 3.79; C 2.88 5.20 2.40; N 1.87 4.88 1.53; C 0.49 4.62 2.02; C -0.06 5.78 2.85; C 0.27 3.26 2.70; N 3.73 6.03 1.84; C 4.92 6.63 2.46; C 5.91 5.66 3.10; C 4.53 7.80 3.37"}}, {"copies": 2, "per_nm²": 1.1, "each_further_copy_eV": {"rev-vdW-DF2": 5.19, "r²SCAN+rVV10": 6.0, "optB88-vdW": 4.88, "RPBE": 8.57, "range": "3.69 eV, 60% of their mean size (1.12 eV without RPBE)", "signs": "agree"}, "mean_of_all_copies_eV": {"rev-vdW-DF2": 5.15, "r²SCAN+rVV10": 5.94, "optB88-vdW": 4.88, "RPBE": 8.43}, "in_rev-vdW-DF2": {"copies_by_their_bonds": {"C to 1 Al; N to 1 Al; N to 1 Al and 1 Cu": 1, "C to 1 Al; N to 1 Al (×2)": 1}, "bonds_to_the_slab_Å": {"C–Al": "2.42 to 2.44", "N–Al": "1.97 to 2.05", "N–Cu": "2.30"}, "to_the_nearest_other_copy_Å": "3.66", "mean_bader_charge_e": -0.98, "work_function_eV": 3.39, "largest_move_of_a_slab_atom_Å": 0.4, "structure_Å": "C 7.48 6.38 3.86; C 7.40 6.88 2.44; N 6.42 6.51 1.56; C 5.07 6.12 2.02; C 4.38 7.24 2.81; C 4.96 4.76 2.72; N 8.26 7.69 1.87; C 9.44 8.31 2.49; C 10.41 7.33 3.17; C 9.05 9.50 3.37; C 2.40 10.06 4.03; C 2.35 10.37 2.56; N 1.38 9.96 1.72; C 0.07 9.45 2.17; C -0.77 10.51 2.90; C 0.12 8.12 2.92; N 3.27 11.07 1.90; C 4.40 11.80 2.47; C 5.44 10.92 3.18; C 3.97 13.02 3.29"}}, {"copies": 3, "per_nm²": 1.6, "each_further_copy_eV": {"rev-vdW-DF2": 5.58, "r²SCAN+rVV10": 6.39, "optB88-vdW": 5.22, "RPBE": 9.14, "range": "3.92 eV, 60% of their mean size (1.17 eV without RPBE)", "signs": "agree"}, "mean_of_all_copies_eV": {"rev-vdW-DF2": 5.29, "r²SCAN+rVV10": 6.09, "optB88-vdW": 5.0, "RPBE": 8.66}, "in_rev-vdW-DF2": {"copies_by_their_bonds": {"C to 1 Al; N to 1 Al (×2)": 1, "C to 1 Al; N to 1 Al; N to 1 Al and 1 Cu": 1, "N to 1 Al (×2)": 1}, "bonds_to_the_slab_Å": {"C–Al": "2.44 to 2.45", "N–Al": "1.94 to 2.06", "N–Cu": "2.29"}, "to_the_nearest_other_copy_Å": "3.47 to 3.48", "mean_bader_charge_e": -1.0, "work_function_eV": 2.98, "largest_move_of_a_slab_atom_Å": 0.68, "structure_Å": "C 2.85 4.99 3.95; C 2.84 5.30 2.48; N 3.70 6.10 1.87; C 4.74 6.91 2.50; C 5.91 6.12 3.12; C 4.17 7.96 3.45; N 1.91 4.83 1.61; C 0.59 4.34 2.06; C 0.58 2.98 2.75; C -0.19 5.38 2.86; C 7.92 1.37 3.83; C 7.85 1.93 2.44; N 6.86 1.62 1.54; C 5.50 1.27 1.99; C 5.35 -0.09 2.69; C 4.84 2.40 2.79; N 8.73 2.75 1.89; C 9.91 3.31 2.53; C 10.89 2.30 3.14; C 9.53 4.45 3.49; C 10.50 10.34 4.06; C 10.30 9.99 2.60; N 11.24 9.29 1.95; C 12.28 8.50 2.67; C 11.77 7.69 3.86; C 13.57 9.28 2.96; N 9.21 10.43 1.96; C 8.09 11.10 2.68; C 7.50 10.33 3.87; C 8.30 12.59 2.95"}}, {"copies": 4, "per_nm²": 2.1, "mean_of_all_copies_eV": {"rev-vdW-DF2": 5.65, "r²SCAN+rVV10": 6.45, "optB88-vdW": 5.29, "RPBE": 9.38}, "in_rev-vdW-DF2": {"copies_by_their_bonds": {"C to 1 Al; N to 1 Al; N to 1 Al and 1 Cu": 2, "N to 1 Al (×2)": 1, "C to 1 Al; N to 1 Al (×2)": 1}, "bonds_to_the_slab_Å": {"C–Al": "2.44 to 2.46", "N–Al": "1.97 to 2.07", "N–Cu": "2.28 to 2.31"}, "to_the_nearest_other_copy_Å": "3.10 to 3.38", "mean_bader_charge_e": -1.0, "work_function_eV": 2.71, "largest_move_of_a_slab_atom_Å": 1.42, "structure_Å": "C 2.18 9.45 3.95; C 2.26 9.92 2.52; N 1.35 9.57 1.58; C 0.01 9.06 1.92; C -0.84 10.07 2.67; C -0.05 7.69 2.59; N 3.17 10.74 2.02; C 4.23 11.41 2.79; C 5.33 10.49 3.33; C 3.66 12.30 3.90; C 7.39 6.25 3.82; C 7.43 6.89 2.46; N 6.54 6.57 1.47; C 5.15 6.25 1.82; C 4.44 7.37 2.57; C 4.94 4.92 2.53; N 8.31 7.79 2.05; C 9.26 8.50 2.91; C 10.55 7.74 3.23; C 8.63 9.02 4.21; C 0.88 1.68 4.52; C 0.89 1.88 3.02; N 0.42 3.00 2.47; C 0.21 4.26 3.22; C 1.54 4.88 3.66; C -0.80 4.23 4.38; N 1.35 0.92 2.19; C 1.22 -0.50 2.58; C -0.13 -0.84 3.20; C 2.42 -1.07 3.34; C 7.93 2.49 4.19; C 7.77 2.41 2.69; N 8.68 2.85 1.83; C 10.05 3.23 2.12; C 10.85 2.15 2.84; C 10.22 4.60 2.77; N 6.67 1.99 2.04; C 5.60 1.19 2.64; C 4.52 1.97 3.41; C 6.14 0.05 3.50"}}, {"copies": 5, "per_nm²": 2.7, "mean_of_all_copies_eV": {"rev-vdW-DF2": 6.68, "r²SCAN+rVV10": 7.54, "optB88-vdW": 6.31, "RPBE": 10.62}, "in_rev-vdW-DF2": {"copies_by_their_bonds": {"N to 1 Al (×2)": 2, "N to 1 Al; N to 1 Cu": 1, "N to 1 Al": 1, "C to 1 Al; N to 1 Al (×2)": 1}, "bonds_to_the_slab_Å": {"C–Al": "2.47", "N–Al": "1.94 to 2.10", "N–Cu": "2.09"}, "to_the_nearest_other_copy_Å": "3.14 to 3.28", "mean_bader_charge_e": -0.95, "work_function_eV": 2.75, "largest_move_of_a_slab_atom_Å": 1.08, "structure_Å": "C 9.60 12.79 3.97; C 8.89 12.34 2.71; N 8.17 13.22 2.02; C 7.88 14.56 2.60; C 7.33 14.56 4.04; C 9.04 15.55 2.45; N 9.06 11.08 2.29; C 9.32 10.03 3.32; C 8.67 10.24 4.70; C 10.78 9.66 3.54; C 3.61 2.83 3.99; C 4.06 2.76 2.54; N 3.96 1.55 1.90; C 4.36 0.47 2.83; C 4.16 -0.91 2.28; C 5.82 0.66 3.20; N 4.52 3.82 1.91; C 4.83 5.04 2.70; C 3.61 5.92 3.01; C 5.67 4.73 3.97; C 5.72 8.34 3.94; C 6.32 8.66 2.58; N 7.19 7.81 1.99; C 7.99 6.77 2.69; C 9.37 6.75 2.05; C 8.28 6.82 4.20; N 5.93 9.73 1.92; C 4.95 10.61 2.56; C 4.41 11.58 1.55; C 5.54 11.41 3.71; C 0.64 10.74 4.98; C 1.61 11.18 3.88; N 2.50 12.09 4.09; C 2.80 12.68 5.40; C 1.87 13.81 5.88; C 3.08 11.68 6.54; N 1.49 10.59 2.63; C 1.05 9.18 2.59; C -0.42 9.03 2.25; C 1.54 8.28 3.73; C 11.20 4.19 4.54; C 11.64 4.23 3.09; N 12.74 4.83 2.63; C 13.53 5.76 3.44; C 12.67 6.82 4.13; C 14.49 5.10 4.45; N 10.92 3.71 2.09; C 9.83 2.77 2.24; C 8.58 3.31 2.93; C 10.25 1.46 2.87"}}], "denser_layers": "The search stopped once further copies bound over 3.5 eV more weakly than a lone one on PET-MAD. ", "lower_structures": ["In rev-vdW-DF2, with 5 in the cell, a start in which one of the slab's atoms left its site ended 2.09 eV a cell lower, so that layer is at best metastable."], "whether_the_methods_agree_on_further_copies": {"margin_eV": 0.05, "on_each_member's_sign": {"agree": 3, "disagree": 0}, "on_each_pair's_order": {"agree": 2, "disagree": 0, "too_close_to_tell": 1}}, "doubts": ["Some of these results are doubtful; see the notes after them."], "notes_on_the_results": {"doubts": ["With 4, 5 in the cell, atoms of the slab move by up to 1.4 Å, which the listed structures don't show. So those energies include a lifting of atoms or a rebuilding of the face, which wasn't searched for itself. They can lie several eV a cell above the lowest, so no further copy's energy is listed between such a row and the next."]}, "run_times": ["a search for a fragment's layers with the learned potential PET-MAD (258 atoms): 6,229 s on 16 vCPUs (AMD EPYC).", "anneals by molecular dynamics, and relaxations with a learned potential, and not DFT, 5 runs (123 to 231 atoms): 88 to 223 s each on one shared H100.", "relaxations with a learned potential, and not DFT, 5 runs (123 to 231 atoms): 2 to 4 s each on one shared H100.", "rev-vdW-DF2 relaxation of a slab in our DFT code, 23 runs (96 to 231 atoms): 127 to 1,201 s each on 16 vCPUs (AMD EPYC, Intel Xeon).", "rev-vdW-DF2 single point on a slab in our DFT code, with a search for lower electronic states, 7 runs (96 to 231 atoms): 43 to 441 s each on 16 vCPUs (AMD EPYC, Intel Xeon).", "r²SCAN+rVV10 single point on a slab in our DFT code, with a search for lower electronic states, 6 runs (96 to 231 atoms): 132 to 320 s each on 16 vCPUs (AMD EPYC, Intel Xeon).", "optB88-vdW single point on a slab in our DFT code, with a search for lower electronic states, 6 runs (96 to 231 atoms): 41 to 73 s each on 16 vCPUs (AMD EPYC, Intel Xeon).", "RPBE single point on a slab in our DFT code, with a search for lower electronic states, 6 runs (96 to 231 atoms): 25 to 112 s each on 16 vCPUs (AMD EPYC, Intel Xeon)."]}